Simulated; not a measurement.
{"film": "amorphous Ga₂O₃", "defect": "one added H", "method": "Plane-wave PAW DFT in VASP 6.6.1, with the potentials In_d, Ga_d_GW, Zn, O and H, at 450 eV, in a periodic amorphous cell of about 72 metal atoms, made self-consistent at the one k-point (¼, ¼, ¼). Each run begins with a rough one in PBEsol, which in a charged cell gives a BRMIX warning, as it starts from neutral atoms. Every run is a single point at a structure that r²SCAN relaxed in our DFT code, in a cell that a learned potential had quenched. A defect's structure is a minimum from a search about one site. It needn't be the lowest there, nor its charge the stable one. The cell has one defect for about 100 O, and a uniform background cancels any charge. Its O are matched to the perfect film's by the least movement, which also names any vacant site, and a distance from the defect is from the nearest of that site and its H. The O K edge is the absorption of X-rays by one O's 1s electron, in the dipole approximation, as the mean of three polarisations. The cell is made self-consistent, without spin, with a whole 1s electron or half of one taken from that O and from the cell, in the meta-GGA r²SCAN or LAK. With that density held, the empty levels are found at four special k-points. A line's energy is its level, plus the cost in total energy of the whole hole in the same functional, plus one constant for each method, which puts crystalline ZnO's highest peak at 537.6 eV, the median of seven published spectra, which span 1.1 eV. Lines are Gaussians, 1 eV wide at half height, and there are no vibrations or excitations of a second electron. Everything is for 528 to 548 eV. The edge is where the cross-section first reaches 0.25 Mb, the mean energy is weighted by it, and a peak is a maximum that stands out by 3% of the highest. An initial-state shift is the depth of r²SCAN's 1s level with no hole, less the mean in the perfect cell. For that, the levels of the half of the atoms that lie furthest from the defect are aligned with the perfect cell's. The O is the hydroxyl's, or at a vacancy the one within 4 Å whose level the vacancy changes most, up or down. It's compared with the O at the same site of the perfect film. A film's spectrum would be the mean over all its O. The initial-state shifts aren't corrected for the charged defect's periodic images or background. In, Ga and Zn count as bonded to O within 2.65, 2.35 and 2.5 Å, and to H within 2.45, 2.2 and 2.25, and H to O within 1.3.", "film's_making": "The film is modelled by 8 cubic, periodic and stoichiometric cells of 180 atoms, with no surface and no hydrogen of their own. A learned potential cooled each from a melt, at 10 K/ps from 1,900 to 700 K, at no pressure. r²SCAN relaxed the cells to zero pressure, though a cube keeps a shear stress of about 1 GPa, and aged them: it put a vacancy (neutral, and +2) or a proton at each O, or a hydride beside each metal atom, relaxed, undid that and relaxed again, and kept any form that was over 0.04 eV lower with no O–O or metal–metal bond. A wider search can still find lower ones. A sputtered or ALD film isn't made so, and its structure may differ.", "known_errors": "At three sites in r²SCAN with a whole hole, a 3×3×3 mesh in place of the four k-points changed the cross-section by 1% on average, and moved the edge and peaks by at most 0.1 eV, though a faint peak can come or go. No larger cell was tried, and no second code has repeated a spectrum.", "lab_check": "Six measured peaks of crystalline β-Ga₂O₃, In₂O₃ and Mg(OH)₂ were compared with our nearest ones. On the scale that we had fixed beforehand, from the highest peaks of ZnO and MgO, r²SCAN's with a whole hole were 1.0 eV off on average, or 30% of the peaks' spacing, which misses our bar of 15%. That matched different peaks of MgO, so after seeing the spectra we set the scale here on ZnO alone. On it the miss is 0.5 eV (15%) with a whole hole in either functional, which is no fresh test. Half a hole does as well on the oxides, but gives no separate first peak in the hydroxide. The heights weren't checked, and we found no measured spectrum of a film like these or of a defect.", "series": "O K edges: added H atoms in amorphous Ga₂O₃", "cell": {"name": "cell 7, site 131", "atoms_with_no_defect": "Ga72 O108", "side_Å": 12.8, "film's_density_g/cm³": 5.26}, "charge": "+1", "hydrogen_is": "a hydroxyl", "atoms_within_4_Å_of_the_defect_or_described_below,_by_their_numbers_in_this_cell,_xyz_in_Å": "H 180: 0.00 0.00 0.00; O 95: -0.41 0.52 0.74; O 112: 0.56 -1.22 -1.04; O 117: 1.42 1.34 -1.13; Ga 58: 0.42 -0.19 2.36; Ga 24: -2.18 -0.48 0.96; O 133: -2.13 0.11 -1.17; Ga 59: 0.88 2.22 0.55; Ga 39: -0.93 -0.84 -2.16; Ga 37: 0.16 -2.55 0.25; Ga 14: 2.30 -0.40 -1.36; O 101: 1.83 1.10 1.70; O 175: 1.05 -1.85 1.74; O 80: -1.62 -2.20 0.38; O 148: -1.34 -0.97 2.72; Ga 0: -2.63 1.85 -1.25; O 99: -0.42 2.74 2.07; O 152: -3.06 1.20 1.10; O 168: 3.34 -1.00 0.10; O 179: -1.70 3.18 -0.32; Ga 65: -2.15 2.77 1.45; Ga 44: 3.45 0.26 1.57; O 77: -0.25 -0.35 -3.78; O 131: -1.67 -2.48 -2.59", "O": "atom 95", "is": "a hydroxyl's O", "neighbours_(and_how_many_O_each_metal_has)": "Ga at 1.96 Å (5 O), Ga at 2.05 Å (6 O), Ga at 2.14 Å (5 O); H at 0.992 Å", "from_the_defect_Å": 0.99, "in_the_perfect_film": "Ga at 1.86 Å (5 O), Ga at 1.92 Å (6 O), Ga at 1.95 Å (5 O)", "moved_from_there_Å": 0.22, "initial-state_shift_in_r²SCAN_eV": 0.7, "of_which_the_change_from_the_perfect_film_eV": 1.65, "absorption_in_the_perfect_film": {"cross-section_in_Mb_at_every_0.5_eV_from_528_eV": {"r²SCAN, whole hole": "0.00 0.00 0.00 0.00 0.00 0.00 0.01 0.04 0.11 0.25 0.51 0.82 0.99 1.02 0.96 0.80 0.61 0.48 0.48 0.55 0.61 0.71 0.81 0.82 0.75 0.71 0.69 0.65 0.66 0.77 0.80 0.64 0.51 0.43 0.36 0.32 0.33 0.36 0.39 0.39 0.37", "r²SCAN, half a hole": "0.00 0.00 0.00 0.00 0.00 0.01 0.03 0.07 0.13 0.22 0.40 0.64 0.83 0.93 1.02 0.98 0.75 0.58 0.58 0.63 0.68 0.76 0.86 0.87 0.81 0.78 0.75 0.72 0.79 1.01 1.07 0.90 0.73 0.57 0.46 0.44 0.44 0.47 0.48 0.45 0.42", "LAK, whole hole": "0.00 0.00 0.00 0.00 0.00 0.00 0.02 0.05 0.12 0.27 0.53 0.81 0.93 0.95 0.90 0.76 0.60 0.48 0.46 0.52 0.58 0.67 0.78 0.80 0.75 0.70 0.66 0.63 0.64 0.73 0.76 0.63 0.51 0.44 0.36 0.32 0.34 0.35 0.38 0.38 0.36"}, "peaks_in_eV_(and_Mb)": {"r²SCAN, whole hole": "534.4 (1.02), 539.2 (0.83), 542.8 (0.81)", "r²SCAN, half a hole": "535.1 (1.02), 539.3 (0.88), 542.8 (1.08), 546.8 (0.48)", "LAK, whole hole": "534.4 (0.95), 539.3 (0.80), 542.8 (0.77)"}, "edge_eV": {"r²SCAN, whole hole": 532.51, "r²SCAN, half a hole": 532.6, "LAK, whole hole": 532.46}, "mean_energy_eV": {"r²SCAN, whole hole": 539.31, "r²SCAN, half a hole": 539.76, "LAK, whole hole": 539.32}}, "absorption_with_the_defect": {"cross-section_in_Mb_at_every_0.5_eV_from_528_eV": {"r²SCAN, whole hole": "0.00 0.00 0.00 0.00 0.00 0.00 0.00 0.00 0.00 0.00 0.01 0.04 0.13 0.31 0.61 0.86 0.92 0.95 1.08 1.25 1.29 1.19 0.98 0.90 0.97 1.04 1.10 1.00 0.78 0.61 0.51 0.47 0.48 0.53 0.52 0.45 0.38 0.32 0.28 0.27 0.27", "r²SCAN, half a hole": "0.00 0.00 0.00 0.00 0.00 0.00 0.00 0.00 0.00 0.01 0.03 0.07 0.14 0.26 0.46 0.69 0.80 0.79 0.79 0.77 0.75 0.84 0.97 1.04 1.10 1.25 1.52 1.58 1.30 1.03 0.82 0.69 0.71 0.77 0.72 0.61 0.50 0.41 0.38 0.35 0.34", "LAK, whole hole": "0.00 0.00 0.00 0.00 0.00 0.00 0.00 0.00 0.00 0.00 0.01 0.04 0.12 0.27 0.55 0.79 0.87 0.92 1.08 1.28 1.32 1.20 0.96 0.82 0.87 0.97 1.06 1.01 0.80 0.63 0.52 0.47 0.46 0.50 0.53 0.47 0.40 0.34 0.30 0.28 0.27"}, "peaks_in_eV_(and_Mb)": {"r²SCAN, whole hole": "537.9 (1.29), 541.0 (1.10), 544.7 (0.54)", "r²SCAN, half a hole": "536.1 (0.81), 541.3 (1.60), 544.5 (0.77)", "LAK, whole hole": "537.9 (1.33), 541.1 (1.07), 544.9 (0.53)"}, "edge_eV": {"r²SCAN, whole hole": 534.37, "r²SCAN, half a hole": 534.47, "LAK, whole hole": 534.44}, "mean_energy_eV": {"r²SCAN, whole hole": 539.98, "r²SCAN, half a hole": 540.78, "LAK, whole hole": 540.04}}, "change_from_the_perfect_film_eV": {"edge": {"r²SCAN, whole hole": 1.86, "r²SCAN, half a hole": 1.87, "LAK, whole hole": 1.98}, "mean energy": {"r²SCAN, whole hole": 0.66, "r²SCAN, half a hole": 1.01, "LAK, whole hole": 0.72}}, "run_times": ["r²SCAN ground state, with core levels and field gradients, in VASP, 2 runs (180 to 181 atoms): 586 to 1,113 s each on 16 vCPUs (AMD EPYC).", "r²SCAN single point with a core hole, and its absorption at that density, in VASP, 2 runs (180 to 181 atoms): 2,048 to 2,272 s each on 16 vCPUs (AMD EPYC, Intel Xeon).", "r²SCAN single point with half a core hole, and its absorption at that density, in VASP, 2 runs (180 to 181 atoms): 1,979 to 2,095 s each on 16 vCPUs (Intel Xeon).", "LAK single point with a core hole, and its absorption at that density, in VASP, 2 runs (180 to 181 atoms): 2,869 to 3,387 s each on 16 vCPUs (AMD EPYC).", "LAK ground state, with core levels and field gradients, in VASP, 2 runs (180 to 181 atoms): 530 to 714 s each on 16 vCPUs (AMD EPYC)."]}